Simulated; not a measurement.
{"material": "amorphous Zr₂Al₂O₇", "defect": "P in place of Al", "method": "These results are calculated by density functional theory, in the hybrid HSE06 unless a key names another functional. The film is modelled by 6 periodic cells, with no surface, which were chosen from 8 for a low energy and a wide gap. First the learned potential PET-MAD-S 1.6 quenched them from the melt at about 60 K/ps, with springs to keep hot anions from pairing. r²SCAN then aged each by keeping whichever of over 100 local disturbances lowered it, and r²SCAN+rVV10 relaxed it to zero stress. Plain r²SCAN then relaxed its atoms once more. Each site is a random Al atom of a cell. The film only relaxes about the defect, and isn't melted or annealed with it, so an impurity that was there during growth may be bonded otherwise. Our plane-wave PAW DFT code relaxed each charge at fixed volume and spin, first in r²SCAN (500 eV) from distorted starts and from the neighbouring charges' structures, and then in HSE06 (450 eV) from the best of those, at Γ. Spin–orbit coupling and zero-point motion are left out. Charged cells have Kumagai and Oba's correction, and vertical levels that of Gake et al., both in our own code, with the film's dielectric constants from perturbation theory in r²SCAN, at Γ in one to three of its cells.", "known_error": "In our tests, mostly on vacancies, H and main-group guests in oxides and nitrides, a site's thermodynamic level in HSE06 moved by 0.05 eV in VASP at the same structures (root mean square), by 0.2 in a cell four times as large, and by 0.2 with 60% more starts, which moved a mean of six sites by 0.1. Most hardly moved, and a few by 1 eV or more. Those starts moved HSE06's vertical levels by 0.4 eV, and formation energies in both HSE06 and r²SCAN by 0.2, apart from two sites in Si₃N₄. Where we compared them, HSE06's gaps of such cells lay from about 1.5 eV under measured ones (SiO₂ and AlN) to about 1 over (Nb₂O₅), so whether a level near an edge is in a real film's gap isn't settled.", "check_against_measurements": "In HSE06, eleven vertical levels in amorphous oxides were 0.9 eV from measured absorption, photoemission and detrapping energies (root mean square), which misses our bar of 0.6, though an absorption also has the attraction that these leave out. The error in a change was 1.2 eV, against 2.1 for predicting none. HSE06's thermodynamic levels in two silicate glasses failed against redox potentials in melts: under 80% of pairs were in order, and changes were worse than predicting none. A melt compensates each charge and these cells don't, and the errors follow the defect's charge, by about 1 eV for each unit.", "definitions": "A level is the Fermi level at which two relaxed charges are equal in energy, whatever barrier lies between them. A vertical level keeps the atoms of its first charge, and has no attraction between electron and hole. Each method's edges are its own highest filled and lowest empty levels of the same cell with nothing added. They can be tail states, and they and the film's own traps can lie on the miscoordinated atoms that a fast quench leaves. U is the level at which a charge gains an electron less that at which it loses one. It is given only at sites where every carrier is on or beside the defect, and the spin on the P changes in both steps with no bond between anions made or broken, so its mean needn't be the difference of the mean levels. A carrier counts as spread if under about half of it lies in a sphere of 15 atoms' volume. So small a cell can't hold a shallow, hydrogen-like state. A state with no unpaired electron is spin-restricted. Each method has its own state of each charge, which is the lowest that it found, except that one with a spread carrier has to be 0.7 eV lower to count, and one with a carrier trapped elsewhere 0.5 eV. Charges that weren't tried can be lower, as the film itself can trap further carriers. A bond is any contact within 0.45 Å of the covalent radii's sum that no third atom bridges at over 80°. Formation energies have the Fermi level at the method's own valence edge, and exchange atoms with black P and fcc Al. They leave out what the glass itself gained, where undoing the defect shows a gain. If the P held all the change, its formal valence would be the charge plus 3. An atom's spin or share is that in its Voronoi cell.", "charges_tried": ["+2", "+1", "0", "−1"], "site": "1 of 6", "place_angstrom": [4.49, 6.58, 5.16], "bonds_of_the_Al_that_was_there_in_r2scan": "O at 1.73, O at 1.75, O at 1.76, O at 1.78 Å", "the_host_cells_atoms_by_number_of_bonds_in_r2scan": {"Al": {"4": 6, "5": 12, "6": 2}, "O": {"3": 49, "4": 20, "5": 1}, "Zr": {"5": 1, "6": 5, "7": 11, "8": 3}}, "structure_before_relaxing_made_from_the_r2scan_host": {"lattice_angstrom": [[10.687, 0.014, -0.02], [0.013, 10.925, -0.003], [-0.019, -0.003, 10.468]], "positions_angstrom": {"Al1": [6.76, 8.61, 7.38], "Al2": [6.93, 5.65, 7.02], "Al3": [1.57, 10.05, 5.78], "Al4": [-0.47, 3.11, 3.59], "Al5": [4.49, 10.68, 9.73], "Al6": [6.2, 10.56, 2.06], "Al7": [4.22, 9.47, 6.69], "Al8": [9.28, 9.75, 7.52], "Al9": [1.66, 5.19, 5.63], "Al10": [7.29, 9.53, 4.71], "Al11": [7.59, 9.87, 10.31], "Al12": [4.49, 6.7, 8.56], "Al13": [7.41, 6.09, 4.16], "Al14": [9.52, 4.32, 1.08], "Al15": [3.92, 2.64, 0.07], "Al16": [1.07, 5.98, 2.55], "Al17": [9.47, 0.79, 5.26], "Al18": [6.32, 3.26, 4.87], "Al19": [0.92, 8.93, 2.6], "O20": [3.4, 10.61, 5.44], "O21": [5.0, 8.1, 7.64], "O22": [8.96, 2.8, 2.08], "O23": [4.42, 8.3, 1.84], "O24": [9.03, 2.48, 4.87], "O25": [7.28, 6.44, 2.33], "O26": [1.85, 5.67, 0.85], "O27": [8.64, 0.37, 6.73], "O28": [8.76, 5.89, 5.44], "O29": [1.59, 9.46, 4.12], "O30": [7.3, 7.07, 8.02], "O31": [1.84, 4.18, 7.26], "O32": [-0.1, 4.56, 2.58], "O33": [3.35, 9.39, 9.82], "O34": [4.6, 3.74, 5.22], "O35": [5.9, 10.43, 0.28], "O36": [7.5, 9.87, 8.48], "O37": [0.56, 0.66, 5.73], "O38": [7.86, 1.96, 8.69], "O39": [0.34, 3.85, 5.24], "O40": [8.67, 10.65, 4.12], "O41": [4.57, 6.05, 3.49], "O42": [3.37, 0.95, -0.08], "O43": [6.15, 1.55, 5.48], "O44": [7.76, 4.23, 10.83], "O45": [3.23, 2.04, 6.56], "O46": [9.56, 6.17, 0.76], "O47": [4.72, 6.81, 10.28], "O48": [3.39, 5.73, 6.22], "O49": [5.83, 9.82, 3.61], "O50": [10.38, 10.58, 8.75], "O51": [10.85, 1.46, 3.15], "O52": [6.22, 6.38, 5.51], "O53": [2.86, 2.98, 1.46], "O54": [1.32, 1.43, 8.67], "O55": [3.83, 11.28, 2.9], "O56": [-0.14, 3.57, 10.28], "O57": [8.04, 7.96, 3.96], "O58": [2.02, 7.59, 2.29], "O59": [8.65, 0.41, 0.11], "O60": [5.28, 2.63, 3.27], "O61": [5.44, 5.22, 8.05], "O62": [10.5, 7.3, 3.24], "O63": [6.11, 9.84, 6.15], "O64": [4.06, 8.25, 5.14], "O65": [10.73, 9.19, 6.3], "O66": [0.7, 6.62, 6.08], "O67": [2.1, 5.26, 3.86], "O68": [5.67, 2.58, 10.62], "O69": [5.45, 2.52, 7.94], "O70": [8.13, 8.13, -0.07], "O71": [1.08, 8.46, 9.91], "O72": [8.28, 4.87, 8.16], "O73": [7.13, 3.94, 6.31], "O74": [0.46, 0.96, 0.63], "O75": [10.11, 9.51, 1.95], "O76": [4.85, 10.79, 8.02], "O77": [7.09, 1.13, 2.26], "O78": [2.7, 6.63, 8.82], "O79": [5.02, 4.55, 1.55], "O80": [10.09, 2.78, 7.62], "O81": [0.17, 5.92, 8.7], "O82": [8.25, 8.75, 6.21], "O83": [7.69, 9.65, 1.75], "O84": [3.33, 3.76, 9.31], "O85": [1.99, 10.05, 1.59], "O86": [2.6, 2.41, 3.89], "O87": [2.4, 9.23, 7.21], "O88": [7.17, 4.32, 3.7], "O89": [9.74, 8.08, 8.17], "Zr90": [3.94, 3.85, 7.23], "Zr91": [2.01, 1.23, 2.18], "Zr92": [6.78, 3.53, 9.09], "Zr93": [1.47, 4.69, 9.6], "Zr94": [6.59, 0.8, 7.35], "Zr95": [9.14, 0.49, 2.08], "Zr96": [9.2, 3.98, 6.33], "Zr97": [3.71, 4.08, 3.12], "Zr98": [3.67, 9.29, 3.45], "Zr99": [9.92, 1.6, 9.38], "Zr100": [9.8, 7.68, 5.22], "Zr101": [2.82, 7.72, 0.36], "Zr102": [8.96, 6.59, 9.25], "Zr103": [1.26, 2.2, 6.86], "Zr104": [5.43, 6.49, 1.69], "Zr105": [4.16, 1.43, 4.74], "Zr106": [1.51, 10.52, 9.91], "Zr107": [8.81, 7.86, 1.89], "Zr108": [6.8, 3.1, 1.9], "Zr109": [1.06, 7.73, 7.9], "P110": [4.49, 6.58, 5.16]}}, "gap_in_hse06_ev": 5.54, "gap_in_r2scan_ev": 4.32, "levels": [{"charges": "+2/+1", "above_valence_edge_in_hse06_ev": 4.5, "below_conduction_edge_in_hse06_ev": 1.04, "above_valence_edge_in_r2scan_ev": 3.58, "notes_on_hse06": ["Here a carrier lies mainly on the film's atoms beyond the defect's first neighbours at charge +1, in a trap that the film has anyway or that the defect made."]}, {"charges": "+1/0", "above_valence_edge_in_hse06_ev": 3.59, "below_conduction_edge_in_hse06_ev": 1.95, "above_valence_edge_in_r2scan_ev": 2.82, "notes_on_hse06": ["Here a carrier lies mainly on the film's atoms beyond the defect's first neighbours at charge +1, in a trap that the film has anyway or that the defect made."]}, {"charges": "0/−1", "above_valence_edge_in_hse06_ev": 5.16, "below_conduction_edge_in_hse06_ev": 0.38, "above_valence_edge_in_r2scan_ev": 4.1, "notes_on_hse06": ["Here the spin changes on the atoms beside the P, and hardly on the P itself."]}, {"charges": "+2/0", "above_valence_edge_in_hse06_ev": 4.04, "below_conduction_edge_in_hse06_ev": 1.5, "above_valence_edge_in_r2scan_ev": 3.2}], "vertical_levels": [{"from_charge": "0", "to_charge": "+1", "above_valence_edge_in_hse06_ev": 0.74, "below_conduction_edge_in_hse06_ev": 4.81}, {"from_charge": "−1", "to_charge": "0", "above_valence_edge_in_hse06_ev": 3.57, "below_conduction_edge_in_hse06_ev": 1.97}], "states_in_hse06": [{"charge": "+2", "unpaired_electrons": 0, "lowest_of_the_charges_tried_at_fermi_levels": "below 4.04 eV", "formation_energy_in_r2scan_ev": -1.8, "correction_included_in_hse06_ev": 0.48, "bonds_of_the_added_P": "O at 1.51, O at 1.52, O at 1.54, O at 1.58 Å", "unpaired_electrons_tried_in_either_method": [0], "starts": {"HSE06": 2, "r²SCAN": 8}, "largest_force_ev_per_angstrom": 0.023, "relaxed_positions_of_atoms_that_moved_over_0.15_angstrom": {"Al7": [4.25, 9.58, 6.83], "Al9": [1.42, 5.13, 5.44], "Al16": [0.88, 5.94, 2.47], "Al19": [0.97, 9.07, 2.56], "O23": [4.08, 8.08, 1.99], "O28": [8.55, 5.91, 5.63], "O29": [1.7, 9.3, 4.12], "O31": [1.98, 4.18, 6.88], "O32": [-0.08, 4.43, 2.47], "O39": [0.11, 3.95, 5.11], "O41": [4.58, 6.02, 3.72], "O48": [3.7, 5.95, 6.17], "O58": [1.49, 7.55, 1.96], "O62": [10.25, 7.01, 3.38], "O64": [4.21, 8.1, 5.05], "O75": [10.08, 9.52, 2.13], "O79": [4.95, 4.64, 1.68], "O84": [3.2, 3.69, 9.21], "Zr98": [3.71, 9.44, 3.44]}}, {"charge": "+1", "unpaired_electrons": 1, "carriers": "some trapped elsewhere in the film", "formation_energy_in_r2scan_ev": 1.79, "correction_included_in_hse06_ev": 0.18, "bonds_of_the_added_P": "O at 1.51, O at 1.52, O at 1.53, O at 1.59 Å", "atoms_with_most_spin": [{"atom": "Zr104", "spin": 0.35, "from_the_added_atom_angstrom": 3.6, "bonds": "O at 1.96, O at 1.97, O at 2.02, O at 2.07, O at 2.30 Å"}, {"atom": "Zr97", "spin": 0.14, "from_the_added_atom_angstrom": 3.4, "bonds": "O at 2.06, O at 2.13, O at 2.15, O at 2.15, O at 2.20, O at 2.26, O at 2.34 Å"}, {"atom": "Zr101", "spin": 0.12, "from_the_added_atom_angstrom": 5.3, "bonds": "O at 2.06, O at 2.06, O at 2.11, O at 2.22, O at 2.23, O at 2.27, O at 2.32 Å"}], "other_minima": [{"uncorrected_energy_over_this_in_hse06_ev": 0.8, "unpaired_electrons": 1, "carriers": "on or beside the defect"}, {"uncorrected_energy_over_this_in_hse06_ev": 0.9, "unpaired_electrons": 1, "carriers": "on or beside the defect"}], "unpaired_electrons_tried_in_either_method": [1], "starts": {"HSE06": 5, "r²SCAN": 17}, "largest_force_ev_per_angstrom": 0.031, "relaxed_positions_of_atoms_that_moved_over_0.15_angstrom": {"Al7": [4.25, 9.58, 6.82], "Al9": [1.42, 5.13, 5.43], "Al16": [0.91, 5.95, 2.48], "O23": [4.19, 8.23, 1.92], "O26": [1.75, 5.57, 0.76], "O28": [8.57, 5.92, 5.64], "O29": [1.7, 9.33, 4.12], "O31": [1.98, 4.19, 6.88], "O39": [0.1, 3.96, 5.11], "O41": [4.62, 6.05, 3.76], "O48": [3.74, 5.98, 6.21], "O58": [1.62, 7.55, 2.05], "O62": [10.28, 7.05, 3.37], "O64": [4.23, 8.12, 5.07], "O75": [10.08, 9.5, 2.11], "O79": [5.14, 4.57, 1.71], "O84": [3.21, 3.69, 9.2], "Zr98": [3.72, 9.43, 3.44]}}, {"charge": "0", "unpaired_electrons": 0, "carriers": "on or beside the defect", "lowest_of_the_charges_tried_at_fermi_levels": "above 4.04 eV and below 5.16 eV", "formation_energy_in_r2scan_ev": 4.6, "bonds_of_the_added_P": "O at 1.60, O at 1.61, O at 1.68 Å", "other_minima": [{"uncorrected_energy_over_this_in_hse06_ev": 0.22, "unpaired_electrons": 0}, {"uncorrected_energy_over_this_in_hse06_ev": 1.25, "unpaired_electrons": 0, "carriers": "some trapped elsewhere in the film"}], "unpaired_electrons_tried_in_either_method": [0, 2], "starts": {"HSE06": 3, "r²SCAN": 35}, "largest_force_ev_per_angstrom": 0.042, "relaxed_positions_of_atoms_that_moved_over_0.15_angstrom": {"Al3": [1.6, 9.94, 5.68], "Al7": [4.23, 9.5, 6.89], "Al9": [1.38, 5.11, 5.4], "Al13": [6.93, 6.39, 3.93], "Al16": [0.86, 5.95, 2.41], "Al19": [1.06, 9.12, 2.52], "O20": [3.55, 10.44, 5.44], "O21": [5.04, 8.18, 7.83], "O23": [3.96, 8.27, 1.79], "O25": [7.32, 6.49, 2.07], "O28": [8.65, 5.9, 5.91], "O29": [1.86, 9.27, 4.05], "O31": [2.02, 4.13, 6.77], "O32": [0.0, 4.39, 2.43], "O39": [0.07, 3.97, 5.06], "O41": [5.43, 7.36, 3.49], "O45": [3.34, 1.89, 6.57], "O48": [3.9, 5.94, 6.75], "O49": [5.9, 10.0, 3.64], "O52": [6.09, 6.4, 5.65], "O58": [1.42, 7.57, 1.9], "O61": [5.58, 5.11, 8.24], "O62": [10.23, 6.92, 3.39], "O64": [4.03, 8.0, 5.44], "O65": [10.73, 9.14, 6.14], "O68": [5.57, 2.93, 10.75], "O69": [5.44, 2.46, 8.11], "O70": [8.37, 8.19, -0.06], "O71": [1.01, 8.51, 9.76], "O75": [10.1, 9.53, 2.24], "O79": [4.9, 4.96, 2.02], "O80": [10.23, 2.8, 7.53], "O84": [3.17, 3.7, 9.21], "O85": [1.87, 10.2, 1.43], "O88": [7.03, 4.52, 3.77], "Zr90": [4.08, 3.76, 7.26], "Zr97": [3.6, 4.07, 3.26], "Zr98": [4.04, 9.09, 3.66], "Zr100": [9.68, 7.52, 5.29], "Zr101": [2.65, 7.68, 0.24], "Zr103": [1.37, 2.13, 6.79], "Zr104": [5.42, 6.78, 1.55], "Zr108": [6.78, 3.22, 1.99], "P110": [4.44, 6.45, 5.33]}}, {"charge": "−1", "unpaired_electrons": 1, "carriers": "on or beside the defect", "lowest_of_the_charges_tried_at_fermi_levels": "above 5.16 eV", "formation_energy_in_r2scan_ev": 8.71, "correction_included_in_hse06_ev": -0.02, "bonds_of_the_added_P": "O at 1.57, O at 1.60, O at 1.70, Zr at 2.76 Å", "atoms_with_most_spin": [{"atom": "Zr98", "spin": 0.62, "from_the_added_atom_angstrom": 2.8, "bonds": "O at 2.06, O at 2.14, O at 2.21, O at 2.26, O at 2.31, O at 2.64, P at 2.76 Å"}, {"atom": "P110", "spin": 0.11}], "other_minima": [{"uncorrected_energy_over_this_in_hse06_ev": -0.16, "unpaired_electrons": 1, "carriers": "some trapped elsewhere in the film"}, {"uncorrected_energy_over_this_in_hse06_ev": 0.2, "unpaired_electrons": 1}], "unpaired_electrons_tried_in_either_method": [1], "starts": {"HSE06": 3, "r²SCAN": 43}, "largest_force_ev_per_angstrom": 0.042, "relaxed_positions_of_atoms_that_moved_over_0.15_angstrom": {"Al4": [-0.85, 3.71, 3.72], "Al5": [4.53, 10.76, 9.86], "Al7": [4.08, 9.71, 7.12], "Al13": [7.38, 5.94, 3.98], "Al15": [3.81, 2.67, 0.18], "Al17": [9.57, 0.86, 5.1], "O20": [3.56, 10.31, 5.51], "O21": [4.9, 8.19, 7.53], "O22": [8.9, 2.98, 2.24], "O28": [9.0, 5.27, 4.37], "O30": [7.04, 7.14, 8.18], "O31": [2.04, 4.26, 7.1], "O32": [0.02, 4.58, 2.42], "O44": [7.65, 4.12, 10.92], "O45": [3.21, 1.89, 6.62], "O46": [9.44, 6.13, 0.67], "O48": [3.64, 5.99, 5.96], "O51": [10.74, 1.11, 3.25], "O52": [8.75, 6.19, 6.58], "O53": [2.73, 2.88, 1.57], "O55": [3.65, 11.12, 3.04], "O60": [5.13, 2.44, 3.26], "O64": [6.14, 6.41, 5.43], "O72": [8.08, 4.82, 8.4], "O73": [7.12, 4.08, 6.23], "O76": [4.93, 10.89, 8.16], "O79": [4.78, 4.49, 1.56], "O86": [2.52, 2.29, 4.01], "O87": [2.27, 9.41, 7.36], "O88": [6.79, 4.27, 3.61], "Zr90": [4.03, 3.73, 7.25], "Zr91": [1.87, 1.1, 2.31], "Zr96": [9.18, 4.15, 6.39], "Zr97": [3.62, 3.92, 3.18], "Zr98": [3.8, 9.06, 3.58], "Zr100": [9.68, 7.45, 5.29], "Zr104": [5.35, 6.39, 1.6], "Zr105": [4.12, 1.27, 4.75], "P110": [4.56, 6.79, 4.97]}}]}